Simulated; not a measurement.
{"formula": "Ni2Mn3W(PO4)6", "space_group": "P1", "property": "Bader charges", "method": {"name": "r²SCAN+U (U = 2.4 eV on Ni, 1.7 eV on Mn and 3 eV on W), with Bader's analysis of the density", "program": "our DFT code", "known_error": "In our tests on over 100 crystals, our DFT code's and VASP's mean charges of an element differed by 0.01 e in the median, and by about 0.3 e at most, in perchlorates, where our DFT code's match a calculation with all the electrons."}, "notes": ["Sites are numbered by element in the order of the structure's list, and are given only where an element's atoms differ by 0.05 e or more.", "A Bader charge is not an oxidation state: in a salt it's usually smaller, and in an alloy it also counts how the atoms share the space.", "Our own script averages the atoms' charges, and gives any maximum of the density on a bond between two like atoms of a non-metal or metalloid to those atoms.", "The values leave out spin–orbit coupling.", "The remaining notes are on the crystal's structure and ground state.", "In our tests on oxides, the gap in r²SCAN with a U missed measured ones by 0.5 eV on average, and was about as often too wide as too narrow.", "r²SCAN+U can choose the wrong magnetic order, or give one to a crystal that really has none.", "With a U, an order of the d orbitals can distort a crystal far more than it really does."], "caution": "The crystal's structure or ground state is in some doubt; see the notes after the results.", "structure": {"cell": {"a": 8.397, "b": 8.408, "c": 8.567, "alpha": 61.15, "beta": 61.31, "gamma": 61.51}, "sites": [["Ni", "1a", 0, 0, 0], ["Ni", "1a", 0.4965, 0.509, 0.5091], ["Mn", "1a", 0.1368, 0.1466, 0.1424], ["Mn", "1a", 0.6486, 0.644, 0.6436], ["Mn", "1a", 0.856, 0.8568, 0.855], ["W", "1a", 0.3558, 0.3542, 0.3562], ["P", "1a", 0.0473, 0.7578, 0.4511], ["P", "1a", 0.2498, 0.5464, 0.9512], ["P", "1a", 0.4508, 0.0374, 0.7523], ["P", "1a", 0.5387, 0.9504, 0.2456], ["P", "1a", 0.7571, 0.45, 0.0489], ["P", "1a", 0.9405, 0.2531, 0.5522], ["O", "1a", 0.0372, 0.8039, 0.6034], ["O", "1a", 0.0622, 0.9138, 0.2549], ["O", "1a", 0.1004, 0.7379, 0.9608], ["O", "1a", 0.1098, 0.338, 0.4751], ["O", "1a", 0.182, 0.3885, 0.9949], ["O", "1a", 0.2527, 0.5908, 0.4162], ["O", "1a", 0.2544, 0.0469, 0.9015], ["O", "1a", 0.3335, 0.4756, 0.1157], ["O", "1a", 0.3818, 0.0074, 0.1718], ["O", "1a", 0.4101, 0.5624, 0.759], ["O", "1a", 0.416, 0.2446, 0.5879], ["O", "1a", 0.4672, 0.1128, 0.3355], ["O", "1a", 0.5088, 0.8859, 0.6691], ["O", "1a", 0.5478, 0.7577, 0.4025], ["O", "1a", 0.5925, 0.4102, 0.2522], ["O", "1a", 0.6022, 0.028, 0.8029], ["O", "1a", 0.6842, 0.494, 0.8991], ["O", "1a", 0.7315, 0.9631, 0.1015], ["O", "1a", 0.7479, 0.4209, 0.5681], ["O", "1a", 0.8063, 0.6024, 0.0408], ["O", "1a", 0.8929, 0.6837, 0.4951], ["O", "1a", 0.9161, 0.2512, 0.0632], ["O", "1a", 0.9515, 0.1075, 0.7426], ["O", "1a", 0.9732, 0.188, 0.4025]], "relaxed_in": "r²SCAN+U (U = 2.4 eV on Ni, 1.7 eV on Mn and 3 eV on W)", "starting_structure": "a calculated one from the Materials Project"}, "values": {"mean_charges_e": {"Ni": 1.47, "Mn": 1.87, "W": 3.29, "P": 3.89, "O": -1.46}, "charges_of_unlike_sites_e": {"Mn1": 1.98, "Mn2": 1.98, "Mn3": 1.64, "O1": -1.55, "O2": -1.46, "O3": -1.52, "O4": -1.33, "O5": -1.48, "O6": -1.41, "O7": -1.51, "O8": -1.34, "O9": -1.48, "O10": -1.47, "O11": -1.4, "O12": -1.32, "O13": -1.46, "O14": -1.5, "O15": -1.4, "O16": -1.55, "O17": -1.52, "O18": -1.52, "O19": -1.44, "O20": -1.54, "O21": -1.48, "O22": -1.44, "O23": -1.52, "O24": -1.52}, "mean_basin_volumes_Å3": {"Ni": 10.5, "Mn": 8.4, "W": 8.6, "P": 2.9, "O": 15.1}}, "ground_state": {"method": "r²SCAN+U", "program": "our DFT code", "energy_above_hull_meV_per_atom": 73, "magnetic_order": "ferrimagnetic", "kind_of_order_is_decided_in_this_method": false}, "notes_on_the_results": {"notes": ["The remaining notes are on the crystal's structure and ground state.", "The crystal's relaxation began in space group R3 with 36 atoms in the primitive cell, and didn't keep that symmetry.", "The magnetic order is undecided, since the lowest states are too close to rank with confidence.", "The ground state's band edges weren't searched for again with spin–orbit coupling, so its gap with that may be too wide."]}, "run_times": {"this_property": ["Our DFT code, r²SCAN+U single point with Bader charges (36 atoms, 144 k-points, spin-polarised): 5.0 min on 16 vCPUs (AMD EPYC)."]}}